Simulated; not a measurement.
{"subject": "A step of wet etching: the Ge–H bond of Ge(SiH₃)₃–H, attacked in water by peracetic acid, as an oxidant, with 3 further water molecules", "context": "The cluster is a free molecule that stands for one site of SiGe, with no lattice to hold it. The etchant is met in mixtures of HF, H₂O₂ and acetic acid. Clusters and etchants are crossed systematically, so this needn't be a workable etch, and one step's rate isn't a film's etch rate.", "cluster_smiles": "[SiH3][Ge:1]([SiH3])([SiH3])[H:2]", "etchant_smiles": "[OH:3][O:4]C(C)=O", "numbered_atoms": "1 is the centre, 2 leaves it, and 3 or an atom like it attacks, and parts from 4. Protons on N, O, S and halogens are free to move, so the names are of the starting forms.", "total_charge": 0, "method": {"search": "A learned potential (OrbMol-v2), with a correction for the solvent that we fitted to DFT, searched at random for the complexes, intermediates and saddles, with protons passing directly or by way of the other molecules. It kept only paths on which the named etchant breaks the named bond, though a water may bind the centre too, and which leave the cluster's other bonds whole. So an attack by another of the molecules, on another bond or on a capping group may be faster. Most of that search ran on a quicker network that we taught to copy the potential, which then refined the lowest. All structures are closed shells, so no path by way of radicals, or of the solid's own electrons and holes, was searched.", "structures_and_vibrations": "B3LYP-D4 in PySCF, in a C-PCM continuum of water with SMD's radii (but at least 2 Å for metals), then converged the lowest candidates, followed each saddle downhill to both its ends by relaxations in short steps, and gave the vibrations, by differences of its forces. Its basis is def2-SVP on H to F, and def2-TZVP on heavier atoms without the main groups' f functions, with diffuse functions on N, chalcogens and halogens. Every structure, vibration and energy here is from DFT or beyond. ", "energies": "Final energies are single points by PySCF, in the def2-TZVPD basis with density fitting, in SMD's continuum of water at 25 °C, with SMD18's radii for Br and I and at least 2 Å for each metal. Elements past Kr have def2's scalar-relativistic core potentials, and there is no other relativity, no spin–orbit coupling and no counterpoise correction. The second continuum is C-PCM, with 1.2 times the van der Waals radii (1.32 Å for H, and at least 2.4 Å for metals) and no surface tensions. The values in a vacuum are on the same structures. There most ions with two or more negative charges don't bind their last electrons, which only the basis holds in. CCSD(T) is a composite estimate of its basis limit in a vacuum, with ωB97M-V's solvation energy added: Hartree–Fock in quadruple zeta, MP2's correlation extrapolated from triple and quadruple zeta (both by PySCF), and Psi4's DLPNO-CCSD(T) less its local MP2 in triple zeta, with its normal cut-offs, but for a tight one on pairs and looser ones on triples. The bases are jun-cc-pV(n+d)Z for H, B to F and Al to Cl, cc-pwCVnZ for the d block, and aug-cc-pwCVnZ less its highest diffuse shell for the heavier p block, with core potentials from Cu on. The d block's outer cores and the heavier p block's d shells are correlated, and other cores are frozen. On 14 small reactions of ours, the local approximation was 0.014 eV (0.6% of their mean size) from canonical CCSD(T) on average, and at most 0.04 eV (3%), and bound every complex a little too weakly.", "charges_and_bond_orders": "Charges, Wiberg's bond orders (both in intrinsic atomic orbitals) and frontier levels are ωB97M-V's in SMD. Atoms are numbered by their lines in that point's own structure, and angles are in degrees.", "free_energies": "A free energy adds to each method's energy the zero-point and thermal terms of a rigid rotor and harmonic oscillator, with Grimme's free-rotor entropy for soft modes, at 1 mol/L. Each state is the lowest arrangement that was found for it, with no symmetry number or entropy of conformers, so values are for one bond. Changes of conformer and of hydrogen bonds, the moves of protons away from an intermediate's centre or within the reactants' and products' complexes, and a metal's uptake of water are all taken to be fast.", "barriers_and_rates": "The barrier is the largest rise in free energy along the path, from the separate reactants, their complex, or any intermediate that is reached before that rise's top. B3LYP-D4, with estimated thermal terms, judges which minima off the path are so reached. But where such a minimum seemed deep enough to raise the barrier, and its way in lay within about 30 kJ/mol of that top, ωB97M-V at 25 °C settles it for all methods. Every method's barrier is along the path that is lowest by ωB97M-V, which needn't be its own lowest. Rates are Eyring's, with no tunnelling or recrossing. The continuum is that of pure water at 25 °C at every temperature, which is a rough stand-in for a hot or concentrated bath, and its own entropy is counted in the energy. Bringing molecules together costs a gas's entropy here, so a barrier from the separate reactants probably grows too fast with temperature, by roughly 15 kJ/mol in 100 K, and these rates give no reliable activation energy."}, "known_errors": "These calculations missed their check against measurements, in every method. On 31 measured rates of molecules in water, ωB97M-V's barriers are 13 kJ/mol (17%) off on average, which is over a hundredfold in rate. It orders 49 of 53 clearly different pairs of molecules' rates rightly, but its differences are about as far off as the measured ones are large. Against 19 etch rates of Si, Ge and their compounds, each taken as one site's barrier, it's 27 kJ/mol (30%) off, and orders only 16 of 21 clear pairs rightly, so it doesn't predict selectivities. Its 22 activation energies are 30 kJ/mol (51%) too low on average. No molecule tested an oxidation, fluoride's attack on Si, or any bond of Si or Ge but Si–O, and nothing tested HfO₂, ZrO₂, a low-k film or any III–V compound but AlN. For bonds of Ge, ωB97M-V rightly makes SiGe slower than Si in TMAH, but with a barrier 40 kJ/mol (46%) too high. That of Ge in H₂O₂ is 57 (83%) too high, which wrongly makes it slower than Si there, though it really etches far faster. In our oxidations by peroxides, ωB97M-V is on average 14 kJ/mol (about 12% of the barrier) above CCSD(T) at 100 highest saddles whose O–O is over 1.7 Å, by up to 49, but on average level with it at 292 shorter ones. So a barrier with a long O–O is probably too high, and its choice between two mechanisms with unlike O–O lengths is unreliable. The products' complex is the lowest oxidised form that was found, which may lie further steps beyond the last saddle. In our own tests, three new searches in place of the one, with an earlier and less thorough way of following them up, moved 102 barriers by 4 kJ/mol (6%) on average, 13 of them by over 10, and by at most 26. Converging and vibrating the structures again in a triple-zeta basis on every atom moved 21 smaller cases' barriers by 1.2 kJ/mol (1.4%) on average, and by at most 4. The forces leave out the grid's response. Adding it, on a finer grid, moved 34 structures' free energies by 0.3 kJ/mol on average (0.4% of a typical barrier), and by at most 3.", "separate_reactants": {"about": "The zero of every level is the cluster alone at 1 mol/L, and the etchant together with its waters at 1 mol/L, each in the continuum.", "cluster": {"centre": "Ge2", "centre's_charge": -0.13, "centre's_neighbours": [{"atoms": "Ge2–H8", "group": "H, which leaves", "length_ang": 1.547, "bond_order": 0.97, "charge": -0.05}, {"atoms": "Ge2–Si1", "group": "SiH₃", "length_ang": 2.391, "bond_order": 0.99, "charge": 0.45, "angle_from_the_leaving_atom": 108}, {"atoms": "Ge2–Si3", "group": "SiH₃", "length_ang": 2.391, "bond_order": 0.99, "charge": 0.45, "angle_from_the_leaving_atom": 109}, {"atoms": "Ge2–Si4", "group": "SiH₃", "length_ang": 2.391, "bond_order": 0.99, "charge": 0.45, "angle_from_the_leaving_atom": 108}], "highest_filled_eV": -9.609, "lowest_empty_eV": 1.008}, "etchant_with_its_waters": {"molecules": "C₂H₄O₃ + 3 H₂O", "highest_filled_eV": -11.032}}, "mechanism": "oxidation in one step", "lowest_path_found": [{"point": "the reactants' complex", "molecules": "C₂H₄O₃ + GeSi₃H₁₀ + 3 H₂O", "free_energy_at_25_C_kJ_per_mol": {"ωB97M-V": 24.2, "PBE0-D3(BJ)": 24.1, "r²SCAN-D4": 26.6, "LC-ωPBE-D3(BJ)": 21.7, "ωB97M-V in C-PCM": 38.0}, "energy_without_thermal_terms_by_ωB97M-V_kJ_per_mol": -31.7, "centre": "Ge2", "centre's_charge": -0.13, "centre's_neighbours": [{"atoms": "Ge2–H5", "group": "H, which leaves", "length_ang": 1.541, "bond_order": 0.96, "charge": -0.06}, {"atoms": "Ge2–Si1", "group": "SiH₃", "length_ang": 2.39, "bond_order": 0.99, "charge": 0.45, "angle_from_the_leaving_atom": 108}, {"atoms": "Ge2–Si3", "group": "SiH₃", "length_ang": 2.391, "bond_order": 0.99, "charge": 0.44, "angle_from_the_leaving_atom": 110}, {"atoms": "Ge2–Si4", "group": "SiH₃", "length_ang": 2.392, "bond_order": 0.99, "charge": 0.45, "angle_from_the_leaving_atom": 108}]}, {"point": "saddle 1", "what": "Between the two ends of its descents, Ge2–O6 forms, H5–O7 forms, Ge2–H5 breaks and O6–O7 breaks.", "unstable_mode_per_cm": "794i", "that_mode_mostly_changes": ["Ge2–H5", "O6–O7", "Ge2–O6"], "free_energy_at_25_C_kJ_per_mol": {"ωB97M-V": 127.0, "PBE0-D3(BJ)": 97.9, "r²SCAN-D4": 65.3, "LC-ωPBE-D3(BJ)": 145.0, "ωB97M-V in C-PCM": 138.6}, "energy_without_thermal_terms_by_ωB97M-V_kJ_per_mol": 79.7, "centre": "Ge2", "centre's_charge": -0.09, "centre's_neighbours": [{"atoms": "Ge2–H5", "group": "H, which leaves", "length_ang": 1.64, "bond_order": 0.68, "charge": 0.04}, {"atoms": "Ge2–Si1", "group": "SiH₃", "length_ang": 2.394, "bond_order": 0.98, "charge": 0.45, "angle_from_the_leaving_atom": 108}, {"atoms": "Ge2–Si3", "group": "SiH₃", "length_ang": 2.391, "bond_order": 0.99, "charge": 0.47, "angle_from_the_leaving_atom": 104}, {"atoms": "Ge2–Si4", "group": "SiH₃", "length_ang": 2.394, "bond_order": 0.98, "charge": 0.47, "angle_from_the_leaving_atom": 103}, {"atoms": "Ge2–O6", "group": "OH(O)", "length_ang": 2.979, "bond_order": 0.11, "charge": -0.43, "hydrogen_bonds_accepted": 0, "angle_from_the_leaving_atom": 11}], "other_changing_bonds": [{"atoms": "O6–O7", "length_ang": 1.724, "bond_order": 0.65}]}, {"point": "the products' complex", "molecules": "GeSi₃H₁₀O + C₂H₄O₂ + 3 H₂O", "free_energy_at_25_C_kJ_per_mol": {"ωB97M-V": -329.7, "PBE0-D3(BJ)": -329.8, "r²SCAN-D4": -324.3, "LC-ωPBE-D3(BJ)": -332.5, "ωB97M-V in C-PCM": -321.5}, "energy_without_thermal_terms_by_ωB97M-V_kJ_per_mol": -389.0, "centre": "Ge2", "centre's_charge": 0.29, "centre's_neighbours": [{"atoms": "Ge2–H5", "group": "H(O), which leaves", "length_ang": 2.896, "bond_order": 0, "charge": 0.38}, {"atoms": "Ge2–Si1", "group": "SiH₃", "length_ang": 2.397, "bond_order": 0.97, "charge": 0.45}, {"atoms": "Ge2–Si3", "group": "SiH₃", "length_ang": 2.4, "bond_order": 0.97, "charge": 0.44}, {"atoms": "Ge2–Si4", "group": "SiH₃", "length_ang": 2.403, "bond_order": 0.96, "charge": 0.44}, {"atoms": "Ge2–O6", "group": "OH", "length_ang": 1.864, "bond_order": 0.69, "charge": -0.79, "hydrogen_bonds_accepted": 1}], "imaginary_modes_counted_as_real_per_cm": ["12i"]}], "barrier": {"at_25_C_kJ_per_mol": {"ωB97M-V": 127.0, "PBE0-D3(BJ)": 97.9, "r²SCAN-D4": 65.3, "LC-ωPBE-D3(BJ)": 145.0, "ωB97M-V in C-PCM": 138.6}, "range_over_the_methods_kJ_per_mol": 79.7, "that_range_as_percent_of_ωB97M-V's_barrier": 63, "by_ωB97M-V_it_runs": "from the separate reactants to saddle 1", "its_parts_by_ωB97M-V_kJ_per_mol": {"energy_in_a_vacuum": 94.5, "the_continuum": -14.8, "zero_point_energy": -3.5, "thermal_enthalpy": 2.7, "minus_T_times_entropy": 48.1}, "the_same_rise_by_the_structures'_B3LYP-D4_kJ_per_mol": 89.0}, "rates": [{"celsius": 25, "barrier_by_ωB97M-V_kJ_per_mol": 127.0, "log10_of_the_rate_per_second_with_1_mol_per_L_of_etchant": {"ωB97M-V": -9.5, "PBE0-D3(BJ)": -4.4, "r²SCAN-D4": 1.3, "LC-ωPBE-D3(BJ)": -12.6, "ωB97M-V in C-PCM": -11.5}, "log10_of_the_dilute_rate_constant_from_the_separate_reactants_by_ωB97M-V_L_per_mol_s": -9.5}, {"celsius": 80, "barrier_by_ωB97M-V_kJ_per_mol": 136.5, "log10_of_the_rate_per_second_with_1_mol_per_L_of_etchant": {"ωB97M-V": -7.3, "PBE0-D3(BJ)": -3.0, "r²SCAN-D4": 1.8, "LC-ωPBE-D3(BJ)": -10.0, "ωB97M-V in C-PCM": -9.0}}], "net_reaction": {"about": "That bond's reaction with the neutral reagent, between separate molecules in the continuum with no explicit water, each at 1 mol/L but for water, which is pure. The path's own products may differ from these, as by taking up water. Against eight measured equilibria, ωB97M-V's net reactions are 28 kJ/mol (109%) too favourable for the four in which HF replaces a borate's OH, and 6 (47%) off on average for the rest.", "smiles": "CC(=O)OO + [SiH3][GeH]([SiH3])[SiH3] >> CC(=O)O + [OH][Ge]([SiH3])([SiH3])[SiH3]", "free_energy_at_25_C_kJ_per_mol": {"ωB97M-V": -343.7, "PBE0-D3(BJ)": -336.9, "r²SCAN-D4": -330.9, "LC-ωPBE-D3(BJ)": -344.6, "CCSD(T)": -349.4, "ωB97M-V in C-PCM": -335.7}, "energy_without_thermal_terms_by_ωB97M-V_kJ_per_mol": -351.4}, "starts_in_the_search": 8345, "doubts": ["Some of these results are doubtful; see the notes after them."], "series": ["Ge–H, with H or SiH₃ on the centre, in which what changes is the number of SiH₃ groups on the centre", "Ge–H, with OH or SiH₃ on the centre, in which what changes is the number of SiH₃ groups on the centre", "Ge–H, with F or SiH₃ on the centre, in which what changes is the number of SiH₃ groups on the centre", "Ge–H, with SiH₃ or GeH₃ on the centre, in which what changes is the number of GeH₃ groups on the centre", "M–H with three M′H₃ groups, in which what changes is the elements M and M′", "Ge(SiH₃)₃–H with each etchant"], "structures_ang": {"the separate cluster": ["Si 1.517 1.681 0.146", "Ge -0.335 0.299 -0.470", "Si 0.434 -1.801 -1.315", "Si -1.781 -0.033 1.405", "H 1.044 3.000 0.644", "H 2.298 1.022 1.225", "H 2.415 1.908 -1.017", "H -1.134 1.016 -1.584", "H 1.203 -2.516 -0.263", "H -0.711 -2.656 -1.726", "H 1.320 -1.600 -2.492", "H -2.950 -0.870 1.029", "H -2.279 1.270 1.921", "H -1.041 -0.719 2.496"], "the reactants' complex": ["Si 3.109 -1.588 1.068", "Ge 1.622 0.176 0.444", "Si 1.954 0.749 -1.854", "Si 1.998 2.109 1.802", "H 0.176 -0.306 0.671", "O -2.386 0.228 -1.917", "O -1.293 -0.690 -1.976", "C -1.436 -1.745 -1.145", "C -0.320 -2.725 -1.337", "O -2.363 -1.874 -0.371", "O -4.000 -0.124 1.056", "O -1.905 1.365 2.036", "O -1.541 2.249 -0.508", "H 4.519 -1.138 0.928", "H 2.885 -1.994 2.481", "H 2.907 -2.777 0.199", "H 3.313 1.332 -2.010", "H 1.852 -0.441 -2.737", "H 0.961 1.763 -2.295", "H 3.420 2.529 1.698", "H 1.694 1.822 3.229", "H 1.140 3.237 1.354", "H -2.001 0.998 -1.374", "H 0.064 -3.016 -0.350", "H 0.487 -2.316 -1.956", "H -0.738 -3.621 -1.825", "H -4.534 0.459 0.494", "H -3.491 -0.682 0.428", "H -2.686 0.818 1.768", "H -1.210 0.717 2.231", "H -0.624 2.510 -0.680", "H -1.572 1.979 0.447"], "saddle 1": ["Si -3.177 -0.286 0.112", "Ge -1.588 1.345 -0.626", "Si -1.515 3.280 0.778", "Si -1.718 1.822 -2.968", "H -0.088 0.699 -0.477", "O 1.166 0.484 0.113", "O 2.740 0.127 0.718", "C 3.301 -0.859 0.070", "C 4.724 -1.108 0.525", "O 2.774 -1.525 -0.820", "O 0.086 -0.342 2.361", "O -0.514 -2.775 1.341", "O 0.164 -2.274 -1.271", "H -4.541 0.236 -0.164", "H -2.990 -1.563 -0.619", "H -3.035 -0.521 1.570", "H -2.803 4.015 0.700", "H -1.281 2.859 2.183", "H -0.415 4.179 0.346", "H -3.033 2.441 -3.276", "H -0.635 2.761 -3.354", "H -1.578 0.564 -3.744", "H 0.740 0.216 0.998", "H 4.840 -2.182 0.730", "H 4.990 -0.521 1.412", "H 5.394 -0.840 -0.307", "H -0.720 0.153 2.573", "H -0.221 -1.239 2.067", "H -0.342 -2.628 0.376", "H -1.429 -3.087 1.395", "H 1.062 -1.896 -1.122", "H -0.359 -1.535 -1.617"], "the products' complex": ["Si -3.041 1.418 0.645", "Ge -0.833 1.710 -0.239", "Si 0.335 3.610 0.648", "Si -0.677 1.428 -2.620", "H -0.478 -1.157 -0.037", "O 0.053 0.233 0.474", "O 1.000 -2.336 -1.510", "C -0.135 -2.697 -1.200", "C -0.783 -3.937 -1.746", "O -0.902 -2.026 -0.362", "O 2.543 -0.318 -0.336", "O 0.710 0.127 3.112", "O 3.163 -0.881 2.310", "H -3.906 2.538 0.194", "H -2.986 1.404 2.129", "H -3.609 0.133 0.163", "H -0.330 4.864 0.209", "H 1.741 3.604 0.170", "H 0.324 3.539 2.132", "H -1.322 0.147 -3.007", "H -1.361 2.552 -3.309", "H 0.751 1.398 -3.025", "H 1.001 0.180 0.167", "H -1.158 -4.558 -0.919", "H -0.075 -4.506 -2.359", "H -1.653 -3.644 -2.357", "H 2.116 -1.099 -0.751", "H 2.848 -0.618 0.553", "H 0.377 0.221 2.185", "H 0.783 1.035 3.444", "H 3.195 -1.818 2.556", "H 2.312 -0.545 2.687"]}, "notes_on_the_results": {"doubts": ["The structures' own method gives a barrier 38 kJ/mol lower, so ωB97M-V's own saddle may lie elsewhere."]}, "run_times": ["search by a learned potential (OrbMol-v2) plus a model of solvation (32 atoms): 946 s on 32 vCPUs (AMD EPYC).", "convergence of saddles, with the descents to their ends, by B3LYP-D4 in C-PCM water, in PySCF (32 atoms): 1,240 s on 16 vCPUs (AMD EPYC).", "relaxation of the lowest candidates by B3LYP-D4 in C-PCM water, in PySCF, 2 runs (32 atoms): 584 to 634 s each on 16 vCPUs (AMD EPYC).", "vibrations by B3LYP-D4 in C-PCM water, in PySCF, 3 runs (32 atoms): 856 to 1,481 s each on 32 vCPUs (Intel Xeon).", "search by a learned potential (OrbMol-v2) plus a model of solvation, 3 runs (14 to 18 atoms): 23 to 634 s each on 16 vCPUs (AMD EPYC).", "relaxation of the lowest candidates by B3LYP-D4 in C-PCM water, in PySCF, 5 runs (8 to 18 atoms): 24 to 246 s each on 4 vCPUs (AMD EPYC).", "vibrations by B3LYP-D4 in C-PCM water, in PySCF, 3 runs (14 to 18 atoms): 105 to 214 s each on 16 vCPUs (AMD EPYC).", "search by a learned potential (OrbMol-v2) plus a model of solvation, 2 runs (8 to 9 atoms): 22 to 279 s each on 4 vCPUs (AMD EPYC).", "vibrations by B3LYP-D4 in C-PCM water, in PySCF, 2 runs (8 to 9 atoms): 50 to 58 s each on 4 vCPUs (AMD EPYC).", "def2-TZVPD single points in PySCF, in four functionals in SMD water, and in ωB97M-V also in C-PCM and a vacuum, 3 runs (32 atoms): 853 to 990 s each on 8 vCPUs (AMD EPYC).", "def2-TZVPD single points in PySCF, in four functionals in SMD water, and in ωB97M-V also in C-PCM and a vacuum, 5 runs (8 to 18 atoms): 44 to 325 s each on 4 vCPUs (AMD EPYC)."]}